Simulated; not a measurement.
{"formula": "C8H7N3O", "space_group": "P2_1/c", "property": "Bader charges", "method": {"name": "r²SCAN+rVV10, with Bader's analysis of the density", "program": "our DFT code", "known_error": "In our tests on over 100 crystals, our DFT code's and VASP's mean charges of an element differed by 0.01 e in the median, and by about 0.3 e at most, in perchlorates, where our DFT code's match a calculation with all the electrons."}, "notes": ["Sites are numbered by element in the order of the structure's list, and are given only where an element's atoms differ by 0.05 e or more.", "A Bader charge is not an oxidation state: in a salt it's usually smaller, and in an alloy it also counts how the atoms share the space.", "Our own script averages the atoms' charges, and gives any maximum of the density on a bond between two like atoms of a non-metal or metalloid to those atoms.", "The remaining notes are on the crystal's structure and ground state.", "In a crystal of molecules, the gap in r²SCAN+rVV10 was typically 35 to 45% narrower than by G₀W₀ in our tests."], "structure": {"cell": {"a": 5.637, "b": 6.907, "c": 18.557, "beta": 102.61}, "sites": [["C", "4e", 0.0288, 0.1999, 0.1812], ["C", "4e", 0.0829, 0.7201, 0.0435], ["C", "4e", 0.0948, 0.1626, 0.2565], ["C", "4e", 0.1868, 0.1526, 0.136], ["C", "4e", 0.2791, 0.2458, 0.016], ["C", "4e", 0.3206, 0.0791, 0.2866], ["C", "4e", 0.4082, 0.0627, 0.1651], ["C", "4e", 0.4742, 0.0272, 0.2401], ["H", "4e", 0.0264, 0.7039, 0.2081], ["H", "4e", 0.1423, 0.7303, 0.8423], ["H", "4e", 0.2383, 0.6867, 0.0873], ["H", "4e", 0.2878, 0.1054, 0.389], ["H", "4e", 0.3538, 0.0411, 0.7362], ["H", "4e", 0.4752, 0.256, 0.5333], ["H", "4e", 0.4711, 0.5204, 0.3704], ["O", "4e", 0.3988, 0.0444, 0.3593], ["N", "4e", 0.107, 0.7247, 0.4774], ["N", "4e", 0.1271, 0.2033, 0.0602], ["N", "4e", 0.1511, 0.2061, 0.4496]], "relaxed_in": "r²SCAN+rVV10", "starting_structure": "a measured one from the Crystallography Open Database"}, "values": {"mean_charges_e": {"C": 0.37, "H": 0.18, "O": -1.24, "N": -0.99}, "charges_of_unlike_sites_e": {"C1": -0.01, "C2": 1.05, "C3": -0.02, "C4": 0.33, "C5": 1.06, "C6": 0.57, "C7": -0.02, "C8": -0.01, "H1": 0.06, "H2": 0.1, "H3": 0.15, "H4": 0.64, "H5": 0.08, "H6": 0.18, "H7": 0.07, "N1": -0.74, "N2": -0.94, "N3": -1.3}, "mean_basin_volumes_Å3": {"C": 9.9, "H": 5.4, "O": 16.5, "N": 14.0}}, "ground_state": {"method": "r²SCAN+rVV10", "program": "our DFT code", "energy_above_hull_meV_per_atom": 235, "magnetic_order": "none"}, "notes_on_the_results": {"notes": ["The remaining notes are on the crystal's structure and ground state.", "Its volume ends 7% smaller than in the measured structure from which it began. The calculation leaves out thermal and zero-point expansion."]}, "run_times": {"this_property": ["Our DFT code, r²SCAN+rVV10 single point with Bader charges (76 atoms, 60 k-points): 69 s on 16 vCPUs (Intel Xeon)."]}}